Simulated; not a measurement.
{"material": "amorphous Al₀.₅Ti₀.₅O₁.₅N₀.₁₇ on monolayer MoS₂", "family": "amorphous insulators on monolayer channels", "design": {"channel": "MoS2", "host": "Ti", "guest": "Al", "share": 0.5, "nitrogen": 0.1}, "what": "one periodic stack of amorphous Al₀.₅Ti₀.₅O₁.₅N₀.₁₇ and monolayer MoS₂, with two interfaces", "formula": "Al24Mo12Ti24H8N8O76S24", "method": "A stack is periodic, with one perfect trigonal prismatic sheet of 12 formula units between the two faces of a film of the insulator. The film was melted and quenched alone by the learned potential PET-MAD, with every mass set to 25 u, and four hydrogens on each face, which extra anions balance (two H₂O in an oxide). Restraints kept it within 21 Å, the anions apart, and each hydrogen on an anion near its face. That potential, with D3's dispersion, laid the sheet on the film and set the stack's height. Then r²SCAN+rVV10 relaxed its atoms for up to about eight steps at Γ, and r²SCAN at one other k-point lined up the sheet and the film's middle by the potentials at their atoms. The insulator's edges are medians over 6 cells of the glass alone, which PET-MAD quenched and r²SCAN relaxed. They are from PBE0 with 1/ε∞ of exact exchange, in one snapshot of PET-MAD's zero-point and 300 K vibrations. The sheet is cut from the 2H crystal, as r²SCAN+rVV10 relaxes that. Its edges are the free sheet's in HSE06, each moved as spin–orbit coupling moves r²SCAN's. The code is our DFT code, but for the crystal, the spin–orbit shifts and the glass's ε∞, which are VASP's.", "check_against_measurements": {"summary": "This method failed its check, against 20 barriers for holes by photoemission on MoS₂ and WS₂ of one or more layers. A change of insulator was 1.31 eV off (root mean square), where 0.5 was allowed and predicting no change gives 1.28. The values were 1.0 eV off, and the worst, one each of TiO₂ and ZnO, 2.5 eV. Three changes of channel on silica were 0.95 eV off, against 0.57. Six conduction edges by internal photoemission were from 0.4 eV too low to 1.4 eV too high. These figures are from before hydrogen was tethered to the anions in the melt. The channel's gap, which the barrier for electrons subtracts, is unchecked, as are the density, the permittivity and the bonds.", "properties": {}}, "caveats": ["The barriers rest on the dipoles of the film's faces, which the potential and the assumed amount of hydrogen set, and the standard errors leave that out. The potential feels no long-range field, and nothing keeps a film unpolarised. So a stack's barriers are for the film's middle, between faces whose own can differ by 2 eV. An insulator that is grown on a sheet may meet it quite differently, and its screening of the sheet's gap isn't included.", "A stack has a gap if r²SCAN gives it over 0.3 eV at its one k-point. The others are averaged in, and the mean is unsound if they are the majority.", "By our own rule, a cell is partly crystallised if its cations' strongest Bragg peak is over half a perfect crystal's. Glassy ones have 0.15 to 0.4 of it, and some lie between.", "The hybrid's gaps of these glasses can miss those of real films by about 2 eV either way. Silica's is 9.9 eV against a measured 8.9 (Afanas'ev and Stesmans, 2000).", "The quick quench leaves defects in some films, such as molecules of water, or silicon with under four anions."], "against_photoemission": "This very pair wasn't compared. In the check's Al₂O₃ on monolayer MoS₂, the insulator's conduction edge over the channel's valence edge is 0.31 eV above one group's measured value, and the barrier for holes is 0.61 eV below one group's measured value. In the check's Al₂O₃ on multilayer MoS₂, the barrier for holes is within 0.1 eV of the median of 2 series of measurements (whose values span 0.0 eV). In the check's TiO₂ on monolayer MoS₂, the barrier for holes is within 0.1 eV of one group's measured value. In the check's TiO₂ on multilayer MoS₂, the barrier for holes is 2.49 eV above one group's measured value. Those two groups' measurements conflict by about 2.5 eV, once the calculated change with thickness is allowed for. In the check's Al₀.₅₇Hf₀.₄₃O₁.₇₂ on multilayer MoS₂, the barrier for holes is 0.18 eV below one group's measured value. In the check's Al₀.₇₁Hf₀.₂₉O₁.₆₅ on multilayer MoS₂, the barrier for holes is 0.25 eV below one group's measured value. Nitrogen moves the valence edge, and this design may miss by another amount.", "this_stack": {"electron_barrier_ev": 1.67, "hole_barrier_ev": 1.111, "r2scan_gap_at_one_k_point_ev": 1.947}, "mean_of_all_stacks": {"electron_barrier_ev": 1.05, "hole_barrier_ev": 1.733, "percent_with_a_gap": 100.0}, "partly_crystallised": false, "strongest_bragg_peak_of_the_cations": 0.238, "closest_pair_across_without_hydrogen": {"atoms": "S–O", "angstrom": 2.75}, "hydrogens_on_no_anion": 0, "oxygens_with_two_or_more_hydrogens": 0, "quench_ps": 14.1, "structure_from_learned_potential": {"lattice_angstrom": [[11.0, 0.0, 0.0], [-5.5, 9.526, 0.0], [0.0, 0.0, 24.921]], "sites_fractional": [["Mo", 0.1852, 0.7, 0.0653], ["S", 0.8524, 0.367, 0.003], ["S", 0.8535, 0.3689, 0.1279], ["Mo", 0.3514, 0.0332, 0.0658], ["S", 0.0194, 0.7008, 0.0024], ["S", 0.0195, 0.702, 0.127], ["Mo", 0.1858, 0.201, 0.0649], ["S", 0.8537, 0.8689, 0.002], ["S", 0.8526, 0.8671, 0.1271], ["Mo", 0.3512, 0.5327, 0.0647], ["S", 0.0188, 0.201, 0.0028], ["S", 0.0191, 0.2008, 0.1278], ["Mo", 0.5186, 0.8681, 0.0647], ["S", 0.1847, 0.5335, 0.0027], ["S", 0.1853, 0.534, 0.1275], ["Mo", 0.518, 0.3688, 0.0653], ["S", 0.1866, 0.0345, 0.0027], ["S", 0.1846, 0.0342, 0.1275], ["Mo", 0.6872, 0.7013, 0.0637], ["S", 0.3519, 0.367, 0.0024], ["S", 0.3514, 0.367, 0.1273], ["Mo", 0.8529, 0.034, 0.0652], ["S", 0.5181, 0.7007, 0.002], ["S", 0.5214, 0.7026, 0.1256], ["Mo", 0.6867, 0.2013, 0.0659], ["S", 0.3505, 0.8662, 0.0033], ["S", 0.3521, 0.8668, 0.128], ["Mo", 0.8533, 0.5346, 0.0648], ["S", 0.5193, 0.2033, 0.0049], ["S", 0.5188, 0.2017, 0.1281], ["Mo", 0.0191, 0.8675, 0.0647], ["S", 0.6856, 0.5331, 0.002], ["S", 0.6869, 0.5355, 0.1262], ["Mo", 0.0192, 0.3675, 0.0653], ["S", 0.6866, 0.035, 0.0031], ["S", 0.6858, 0.0335, 0.1277], ["O", 0.123, 0.3174, 0.3918], ["Al", 0.6667, 0.4982, 0.7149], ["N", 0.3161, 0.2002, 0.5212], ["O", 0.57, 0.1019, 0.7812], ["Ti", 0.169, 0.7453, 0.7679], ["Al", 0.4995, 0.229, 0.7691], ["Ti", 0.4849, 0.305, 0.3628], ["O", 0.2966, 0.4417, 0.4809], ["O", 0.8795, 0.0382, 0.2584], ["Al", 0.8821, 0.6465, 0.4902], ["O", 0.441, 0.4057, 0.8681], ["Ti", 0.0703, 0.093, 0.6337], ["Ti", 0.971, 0.2877, 0.4405], ["O", 0.1809, 0.8879, 0.7272], ["N", 0.6183, 0.7273, 0.5352], ["O", 0.2878, 0.9222, 0.4591], ["N", 0.1316, 0.1685, 0.8478], ["Al", 0.3638, 0.7966, 0.5804], ["O", 0.9672, 0.9085, 0.7917], ["Al", 0.0637, 0.1103, 0.3875], ["Al", 0.3089, 0.5421, 0.7584], ["O", 0.7645, 0.6752, 0.7353], ["O", 0.0432, 0.141, 0.4582], ["O", 0.3005, 0.4791, 0.6907], ["O", 0.6026, 0.4863, 0.3335], ["O", 0.109, 0.964, 0.6145], ["Ti", 0.6401, 0.2596, 0.6532], ["O", 0.877, 0.9682, 0.3755], ["O", 0.5616, 0.2929, 0.5864], ["O", 0.3152, 0.931, 0.5668], ["O", 0.269, 0.8542, 0.8291], ["O", 0.9848, 0.6797, 0.4298], ["O", 0.7609, 0.2209, 0.5603], ["O", 0.1024, 0.9716, 0.4005], ["O", 0.7623, 0.473, 0.5032], ["O", 0.0145, 0.3353, 0.5088], ["Al", 0.0186, 0.1986, 0.281], ["O", 0.5337, 0.8715, 0.8456], ["Ti", 0.7957, 0.5859, 0.2928], ["O", 0.1737, 0.7053, 0.6097], ["O", 0.9006, 0.2042, 0.3302], ["Ti", 0.9418, 0.2471, 0.5795], ["O", 0.5005, 0.039, 0.9093], ["O", 0.9231, 0.9096, 0.6819], ["O", 0.5776, 0.9256, 0.4603], ["N", 0.3737, 0.5409, 0.2339], ["Al", 0.4669, 0.5803, 0.6413], ["Ti", 0.7071, 0.0779, 0.7437], ["N", 0.1146, 0.1562, 0.7138], ["O", 0.6005, 0.2523, 0.3947], ["O", 0.1268, 0.595, 0.7132], ["Ti", 0.137, 0.7724, 0.2805], ["O", 0.8761, 0.0631, 0.6148], ["O", 0.4142, 0.906, 0.382], ["Ti", 0.4391, 0.9956, 0.8405], ["Ti", 0.3657, 0.0589, 0.5103], ["Ti", 0.4796, 0.9042, 0.3077], ["O", 0.4992, 0.0318, 0.2566], ["Al", 0.8639, 0.7194, 0.7993], ["Ti", 0.778, 0.9894, 0.32], ["O", 0.3027, 0.7495, 0.2717], ["O", 0.384, 0.351, 0.4023], ["Al", 0.5721, 0.5206, 0.8254], ["Ti", 0.3904, 0.7698, 0.4448], ["O", 0.6528, 0.5896, 0.245], ["O", 0.2882, 0.2349, 0.6363], ["Al", 0.5232, 0.7762, 0.7865], ["N", 0.5551, 0.1392, 0.4931], ["Al", 0.4063, 0.3087, 0.5824], ["O", 0.1682, 0.3994, 0.7886], ["O", 0.4833, 0.5968, 0.7865], ["O", 0.7317, 0.6582, 0.8455], ["Al", 0.3273, 0.2558, 0.8357], ["O", 0.346, 0.7163, 0.7667], ["Al", 0.3005, 0.4616, 0.4066], ["Al", 0.4286, 0.5881, 0.5186], ["O", 0.6432, 0.745, 0.6443], ["O", 0.7102, 0.1473, 0.6778], ["Ti", 0.1737, 0.5628, 0.6511], ["O", 0.781, 0.9843, 0.519], ["Al", 0.0826, 0.6206, 0.3914], ["O", 0.347, 0.1033, 0.3518], ["O", 0.1252, 0.1477, 0.3159], ["O", 0.1527, 0.7936, 0.3542], ["Al", 0.2573, 0.1125, 0.2945], ["Ti", 0.9355, 0.3861, 0.3243], ["O", 0.3739, 0.6733, 0.6254], ["Ti", 0.6867, 0.8176, 0.4734], ["Al", 0.9377, 0.8095, 0.4004], ["O", 0.4898, 0.6718, 0.4401], ["O", 0.3539, 0.2783, 0.7644], ["O", 0.3939, 0.2921, 0.2828], ["O", 0.089, 0.568, 0.3193], ["O", 0.7993, 0.4159, 0.3015], ["O", 0.3484, 0.5173, 0.334], ["Al", 0.1251, 0.8274, 0.5839], ["Al", 0.6711, 0.3094, 0.529], ["O", 0.1003, 0.2149, 0.5722], ["O", 0.5134, 0.4673, 0.6793], ["N", 0.6652, 0.8921, 0.7424], ["Ti", 0.6045, 0.0962, 0.4128], ["O", 0.9606, 0.6681, 0.2522], ["O", 0.5615, 0.9297, 0.5766], ["O", 0.4025, 0.1458, 0.8316], ["Ti", 0.0632, 0.9622, 0.731], ["Al", 0.3265, 0.3202, 0.6984], ["Ti", 0.1834, 0.2519, 0.505], ["Ti", 0.6988, 0.881, 0.5853], ["O", 0.8598, 0.7181, 0.3407], ["Al", 0.2546, 0.9491, 0.3921], ["Al", 0.7472, 0.8114, 0.7039], ["O", 0.753, 0.4314, 0.6763], ["O", 0.1934, 0.9506, 0.2627], ["O", 0.0817, 0.3759, 0.2649], ["O", 0.3525, 0.7078, 0.5179], ["Ti", 0.0597, 0.2185, 0.7771], ["N", 0.598, 0.83, 0.296], ["O", 0.9557, 0.4285, 0.3992], ["O", 0.9954, 0.6726, 0.7933], ["O", 0.0274, 0.3896, 0.6246], ["Ti", 0.4676, 0.4837, 0.2839], ["O", 0.6191, 0.4152, 0.7792], ["O", 0.7827, 0.1652, 0.443], ["O", 0.8156, 0.7583, 0.4557], ["O", 0.9902, 0.7475, 0.5406], ["O", 0.4254, 0.4823, 0.5772], ["O", 0.6491, 0.0494, 0.3452], ["Ti", 0.2468, 0.5503, 0.2821], ["O", 0.4986, 0.2075, 0.6982], ["O", 0.881, 0.1765, 0.7759], ["O", 0.2377, 0.6158, 0.4127], ["Al", 0.6589, 0.0555, 0.5178], ["H", 0.583, 0.1224, 0.2557], ["H", 0.6672, 0.6089, 0.2068], ["H", 0.5981, 0.7898, 0.2591], ["H", 0.4019, 0.5843, 0.1968], ["H", 0.08, 0.0626, 0.8533], ["H", 0.1094, 0.2113, 0.88], ["H", 0.5072, 0.124, 0.9231], ["H", 0.6064, 0.9022, 0.8721]]}, "structure_after_r2scan": {"lattice_angstrom": [[11.0, 0.0, 0.0], [-5.5, 9.526, 0.0], [0.0, 0.0, 24.921]], "sites_fractional": [["Mo", 0.2144, 0.7141, 0.0654], ["S", 0.8813, 0.38, 0.0023], ["S", 0.8822, 0.3818, 0.128], ["Mo", 0.3811, 0.047, 0.0657], ["S", 0.0491, 0.7146, 0.0019], ["S", 0.048, 0.7148, 0.1272], ["Mo", 0.215, 0.214, 0.0651], ["S", 0.8819, 0.882, 0.002], ["S", 0.8817, 0.8803, 0.1277], ["Mo", 0.3812, 0.5471, 0.0652], ["S", 0.0479, 0.2135, 0.0025], ["S", 0.0483, 0.2139, 0.128], ["Mo", 0.5478, 0.8816, 0.0655], ["S", 0.2147, 0.5473, 0.0025], ["S", 0.2126, 0.5466, 0.1274], ["Mo", 0.5483, 0.382, 0.0651], ["S", 0.216, 0.0479, 0.0023], ["S", 0.2139, 0.0471, 0.1279], ["Mo", 0.7158, 0.7149, 0.0642], ["S", 0.3813, 0.3811, 0.0024], ["S", 0.3814, 0.3797, 0.1276], ["Mo", 0.8812, 0.0472, 0.0655], ["S", 0.5475, 0.7147, 0.0023], ["S", 0.55, 0.7154, 0.1272], ["Mo", 0.7154, 0.2145, 0.0657], ["S", 0.3795, 0.8791, 0.0036], ["S", 0.3808, 0.8805, 0.1287], ["Mo", 0.8824, 0.5477, 0.0644], ["S", 0.5483, 0.2159, 0.0041], ["S", 0.5483, 0.215, 0.1283], ["Mo", 0.0483, 0.8811, 0.0647], ["S", 0.7149, 0.5475, 0.0016], ["S", 0.7168, 0.5485, 0.1265], ["Mo", 0.0476, 0.3801, 0.065], ["S", 0.7146, 0.0476, 0.0029], ["S", 0.7149, 0.0478, 0.1284], ["O", 0.1651, 0.3569, 0.4099], ["Al", 0.645, 0.4912, 0.7185], ["N", 0.3105, 0.2007, 0.5114], ["O", 0.5634, 0.1005, 0.7841], ["Ti", 0.1477, 0.7382, 0.7674], ["Al", 0.4913, 0.2236, 0.777], ["Ti", 0.4881, 0.3108, 0.3666], ["O", 0.3136, 0.4655, 0.4881], ["O", 0.8757, 0.0525, 0.2617], ["Al", 0.8789, 0.6391, 0.4944], ["O", 0.4287, 0.4071, 0.8706], ["Ti", 0.0797, 0.1144, 0.6258], ["Ti", 0.9794, 0.2894, 0.4313], ["O", 0.1566, 0.8688, 0.7213], ["N", 0.5877, 0.7093, 0.5325], ["O", 0.2857, 0.9125, 0.4586], ["N", 0.1208, 0.1519, 0.852], ["Al", 0.3567, 0.8057, 0.5773], ["O", 0.9549, 0.9169, 0.7783], ["Al", 0.0255, 0.0584, 0.3878], ["Al", 0.2881, 0.5227, 0.759], ["O", 0.7482, 0.6709, 0.7337], ["O", 0.0253, 0.1322, 0.4499], ["O", 0.2898, 0.5133, 0.688], ["O", 0.6051, 0.4774, 0.3282], ["O", 0.0939, 0.9579, 0.6214], ["Ti", 0.6086, 0.2441, 0.6558], ["O", 0.8491, 0.9231, 0.3725], ["O", 0.547, 0.2733, 0.5854], ["O", 0.3101, 0.9446, 0.5659], ["O", 0.2627, 0.8636, 0.8258], ["O", 0.9772, 0.6654, 0.4333], ["O", 0.7653, 0.217, 0.5548], ["O", 0.0812, 0.9408, 0.4047], ["O", 0.7577, 0.4683, 0.5089], ["O", 0.0188, 0.3436, 0.4994], ["Al", 0.0199, 0.1963, 0.2905], ["O", 0.5117, 0.8571, 0.8467], ["Ti", 0.7958, 0.572, 0.2867], ["O", 0.1913, 0.7342, 0.6167], ["O", 0.9248, 0.2072, 0.3473], ["Ti", 0.9575, 0.2711, 0.5722], ["O", 0.5059, 0.0322, 0.9125], ["O", 0.8792, 0.9012, 0.6716], ["O", 0.5808, 0.9244, 0.4588], ["N", 0.368, 0.5418, 0.2352], ["Al", 0.4407, 0.5563, 0.6455], ["Ti", 0.693, 0.0675, 0.7439], ["N", 0.1173, 0.1397, 0.7065], ["O", 0.613, 0.2599, 0.3909], ["O", 0.0945, 0.59, 0.7125], ["Ti", 0.1327, 0.7719, 0.2808], ["O", 0.9128, 0.1207, 0.6167], ["O", 0.4163, 0.9226, 0.3796], ["Ti", 0.432, 0.9928, 0.8438], ["Ti", 0.3625, 0.0601, 0.5064], ["Ti", 0.4758, 0.9166, 0.3074], ["O", 0.4929, 0.0597, 0.2644], ["Al", 0.852, 0.7304, 0.7968], ["Ti", 0.7622, 0.9722, 0.3185], ["O", 0.303, 0.7563, 0.2737], ["O", 0.4231, 0.3888, 0.4089], ["Al", 0.5586, 0.5219, 0.8276], ["Ti", 0.3849, 0.7846, 0.443], ["O", 0.6507, 0.5895, 0.2434], ["O", 0.2874, 0.2267, 0.6304], ["Al", 0.4926, 0.7618, 0.7872], ["N", 0.5527, 0.1352, 0.4906], ["Al", 0.3976, 0.3009, 0.5749], ["O", 0.1519, 0.3649, 0.7828], ["O", 0.464, 0.5865, 0.7865], ["O", 0.7182, 0.6689, 0.8428], ["Al", 0.3178, 0.2483, 0.8427], ["O", 0.311, 0.6917, 0.7723], ["Al", 0.3411, 0.5032, 0.4142], ["Al", 0.393, 0.5861, 0.54], ["O", 0.6077, 0.722, 0.6459], ["O", 0.6753, 0.1317, 0.6779], ["Ti", 0.1656, 0.5712, 0.6527], ["O", 0.7707, 0.9614, 0.5232], ["Al", 0.078, 0.6192, 0.3907], ["O", 0.335, 0.1115, 0.3617], ["O", 0.1143, 0.1317, 0.3242], ["O", 0.1499, 0.7897, 0.3545], ["Al", 0.2563, 0.1139, 0.3005], ["Ti", 0.9365, 0.3816, 0.3217], ["O", 0.3579, 0.6479, 0.6042], ["Ti", 0.666, 0.7972, 0.4698], ["Al", 0.9175, 0.7779, 0.4018], ["O", 0.4908, 0.685, 0.4277], ["O", 0.334, 0.251, 0.7715], ["O", 0.3807, 0.2917, 0.2862], ["O", 0.083, 0.5676, 0.3162], ["O", 0.799, 0.401, 0.2921], ["O", 0.3575, 0.5261, 0.3349], ["Al", 0.1233, 0.8361, 0.5866], ["Al", 0.6688, 0.3005, 0.5298], ["O", 0.1179, 0.2374, 0.5608], ["O", 0.4811, 0.4451, 0.688], ["N", 0.6331, 0.8792, 0.7419], ["Ti", 0.6138, 0.1053, 0.4137], ["O", 0.9611, 0.6669, 0.2474], ["O", 0.5512, 0.9257, 0.5754], ["O", 0.4106, 0.1527, 0.8429], ["Ti", 0.034, 0.9381, 0.7122], ["Al", 0.3317, 0.2588, 0.6997], ["Ti", 0.1871, 0.268, 0.4902], ["Ti", 0.6673, 0.8489, 0.5821], ["O", 0.8626, 0.6876, 0.3404], ["Al", 0.2466, 0.9438, 0.3932], ["Al", 0.7174, 0.8002, 0.7025], ["O", 0.7213, 0.4137, 0.6793], ["O", 0.1936, 0.9536, 0.2676], ["O", 0.0816, 0.3702, 0.2719], ["O", 0.3411, 0.723, 0.513], ["Ti", 0.0521, 0.181, 0.7741], ["N", 0.5864, 0.8306, 0.2908], ["O", 0.9534, 0.4297, 0.3943], ["O", 0.9789, 0.6775, 0.7964], ["O", 0.0323, 0.4207, 0.6154], ["Ti", 0.4679, 0.4848, 0.2847], ["O", 0.6058, 0.4116, 0.7831], ["O", 0.7814, 0.1627, 0.4455], ["O", 0.7987, 0.7369, 0.4576], ["O", 0.9901, 0.7456, 0.5433], ["O", 0.427, 0.471, 0.5826], ["O", 0.655, 0.0481, 0.3439], ["Ti", 0.2502, 0.5564, 0.2859], ["O", 0.4618, 0.1942, 0.7034], ["O", 0.8754, 0.1492, 0.769], ["O", 0.241, 0.6324, 0.4096], ["Al", 0.6647, 0.0521, 0.5156], ["H", 0.5818, 0.1455, 0.2605], ["H", 0.6668, 0.6345, 0.2088], ["H", 0.5654, 0.7773, 0.2554], ["H", 0.3805, 0.5636, 0.1954], ["H", 0.0754, 0.048, 0.8608], ["H", 0.0888, 0.1958, 0.8807], ["H", 0.527, 0.1256, 0.9227], ["H", 0.5896, 0.8878, 0.8709]]}, "definitions": "The barrier for holes is the channel's valence edge less the insulator's, and that for electrons is the insulator's conduction edge less the channel's. By our own rule, the glass's valence edge passes over one filled level for every 20 anions, which in oxides usually puts it 0.2 to 0.7 eV under the highest, and with nitrogen can put it further. Its conduction edge passes over up to as many empty levels that are spread over fewer than ten atoms.", "run_times": ["r²SCAN and HSE06 on the channel in our DFT code, 2 runs (3 to 12 atoms): 8 to 30 s each on 16 vCPUs (AMD EPYC, Intel Xeon).", "melt, quench and vibrations of the glass with PET-MAD, 6 runs (112 atoms): 2,227 to 2,305 s each on 4 vCPUs (AMD EPYC).", "r²SCAN relaxation of the glass in our DFT code, 6 runs (112 atoms): 220 to 938 s each on 16 vCPUs (AMD EPYC).", "levels of the glass in our DFT code, once with HSE06 and twice with dielectric-dependent PBE0, 6 runs (112 atoms): 280 to 652 s each on 16 vCPUs (AMD EPYC).", "melt and quench of the film with PET-MAD, 16 runs (140 atoms): 2,239 to 4,542 s each on 4 vCPUs (AMD EPYC).", "relaxation of the sheet on the film with PET-MAD and D3, 16 runs (176 atoms): 409 to 1,082 s each on 4 vCPUs (AMD EPYC).", "r²SCAN+rVV10 relaxation of the stack in our DFT code, 16 runs (176 atoms): 71 to 265 s each on 16 vCPUs (AMD EPYC, Intel Xeon)."]}